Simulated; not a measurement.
{"material": "amorphous Hf₇₀Ta₃₀ oxide", "family": "amorphous high-κ oxides", "design": {"base": "Hf", "second": "Ta", "second_percent": 30, "third": null, "third_percent": 0, "fourth": null, "fourth_percent": 0, "nitrogen": 0}, "nominal_atomic_percent": {"Hf": 22.22, "O": 68.25, "Ta": 9.52}, "method": "One cell of this glass, which learned potentials quenched from the melt and DFT then relaxed. One cell's values scatter about the glass's. Springs kept the hot anions from pairing. So fast a quench leaves more disorder than a real glass has, and the composition may really crystallise or unmix. VASP then calculated the cells in r²SCAN+rVV10 at one k-point, without spin. A learned potential proposes how the ions follow a strain or a field, and directions in which it slides are pinned. That can leave one cell's modulus a fifth too high. The moduli are Voigt's averages, an upper bound. Neighbours are counted within 1.32 times the cation's usual distance to its three nearest anions, and their means are over the cations. The mean bond length averages each kind of bond's median. The formation energy is from the elements' crystals and molecules, with no correction. The electrons' responses are plain r²SCAN's. The spectrum is of independent electrons on a finer mesh, with the empty bands raised by HSE06's shift. Tauc's line is fitted where α is 30,000 to 200,000 per cm, and no gap is given where it ends well below the cells' lowest transitions. The index is at 633 nm, from ε∞ in a finite field, with that spectrum's dispersion.", "check_against_measurements": {"summary": "Against measurements on dense films and bulk glasses of oxides and oxynitrides, this method's mean error, and its root-mean-square error in a change, were: density 1% low and 5% (45 cases); Young's modulus 18% low and 21% (29 cases); index 1% high and 3% (34 cases); dielectric constant κ 3% low and 37% (76 cases); Tauc gap 13% low and 23% (31 cases, and 1 with no value). Over amorphous materials of all sorts, they were 1% high and 2% for 50 bond lengths, and 1% high and 13% for 53 coordination numbers. No formation energy or thermal conductivity was compared.", "properties": {"density": {"bar": "met", "least_change_taken_as_resolved": "12%"}, "Young's modulus": {"bar": "missed, with an error in a change of 21% (23% among films), against a bar of 11% and 64% for predicting no change", "least_change_taken_as_resolved": "26%"}, "refractive index": {"bar": "missed, with an error in a change of 4.1% among films, against a bar of 3.5% and 19% for predicting no change", "least_change_taken_as_resolved": "7%"}, "dielectric constant κ": {"bar": "missed, with an error in a change of 37% (45% among films), against a bar of 15% and 90% for predicting no change", "least_change_taken_as_resolved": "57%"}, "Tauc gap": {"bar": "missed, with an error in a change of 23%, against a bar of 9% and 39% for predicting no change", "least_change_taken_as_resolved": "26%"}, "mean bond length": {"bar": "missed, with an error in a change of 2.7% among films, against a bar of 2% and 22% for predicting no change", "least_change_taken_as_resolved": "4%"}, "mean coordination number": {"bar": "missed, with an error in a change of 13% (15% among films), against a bar of 10% and 69% for predicting no change", "least_change_taken_as_resolved": "17%"}}}, "atoms_in_the_cell": {"Hf": 23, "O": 71, "Ta": 10}, "density_g_per_cm3": 8.649, "youngs_modulus_gpa": 119.398, "mean_coordination": 6.121, "mean_bond_length_angstrom": 2.061, "formation_energy_ev_per_atom": -3.458, "static_dielectric_constant": 17.907, "refractive_index": 2.085, "tauc_gap_ev": 4.789, "bulk_modulus_gpa": 97.043, "shear_modulus_gpa": 46.102, "electronic_dielectric_constant": 4.2, "hse06_gap_between_levels_at_gamma_ev": 4.729, "failures": [], "structure_from_the_learned_potential": {"cubic_cell_side_angstrom": 11.092, "positions_angstrom": {"Hf": [[8.573, 7.561, 2.859], [9.332, 10.872, 4.029], [4.895, 7.985, 9.2], [6.346, 10.676, 6.67], [1.049, 9.146, 3.959], [4.569, 2.014, 5.442], [0.545, 6.019, 2.852], [6.38, 2.265, 9.338], [2.946, 3.047, 2.94], [10.202, 2.709, 3.24], [2.863, 10.18, 7.212], [1.55, 5.817, 10.655], [9.201, 5.098, 8.581], [7.851, 6.213, 0.025], [2.542, 8.563, 0.174], [8.963, 8.617, 6.281], [4.109, 10.312, 3.454], [6.302, 9.217, 0.979], [1.46, 0.385, 1.638], [1.54, 6.543, 6.08], [9.29, 5.301, 4.891], [8.038, 2.993, 6.4], [10.201, 9.33, 0.98]], "O": [[9.175, 7.539, 0.77], [7.222, 2.015, 11.045], [0.047, 10.529, 2.875], [8.007, 10.341, 0.285], [9.1, 0.599, 9.632], [3.456, 6.329, 10.236], [8.203, 6.613, 9.181], [3.274, 1.055, 6.919], [1.491, 4.75, 6.899], [4.789, 9.572, 7.373], [4.649, 1.297, 9.732], [5.075, 3.784, 9.911], [2.432, 9.613, 2.344], [1.002, 9.777, 0.33], [3.104, 0.915, 2.82], [0.995, 7.647, 9.835], [8.744, 9.545, 2.567], [11.017, 4.327, 3.983], [1.816, 6.988, 1.2], [0.996, 2.287, 2.376], [10.192, 7.522, 7.548], [0.117, 5.141, 1.059], [3.458, 6.177, 5.632], [9.614, 4.445, 6.717], [1.579, 8.272, 7.143], [9.307, 5.739, 2.875], [4.505, 8.728, 0.335], [7.087, 4.885, 6.167], [10.751, 2.341, 9.53], [5.486, 5.875, 4.389], [7.75, 3.51, 8.399], [9.856, 9.118, 9.969], [6.373, 1.773, 6.477], [8.969, 4.542, 10.557], [11.067, 5.139, 9.419], [3.831, 3.489, 1.003], [3.159, 9.035, 9.25], [9.174, 1.46, 7.023], [0.606, 1.942, 7.115], [10.94, 6.541, 5.037], [4.39, 6.076, 1.843], [9.701, 2.794, 1.161], [0.954, 10.579, 8.263], [8.489, 1.124, 2.638], [10.432, 9.437, 5.13], [7.45, 9.06, 7.577], [6.538, 9.063, 9.934], [4.451, 3.766, 6.641], [2.479, 9.959, 5.183], [6.673, 4.786, 0.94], [2.724, 3.021, 8.688], [10.376, 1.325, 4.566], [5.925, 6.576, 10.443], [10.833, 7.972, 2.64], [6.891, 7.504, 1.806], [2.432, 5.025, 3.174], [1.629, 3.758, 10.816], [2.336, 1.124, 0.001], [8.336, 7.244, 4.926], [4.773, 2.879, 3.731], [9.695, 10.089, 7.771], [10.419, 0.365, 0.743], [5.196, 6.676, 7.668], [4.434, 8.304, 3.617], [5.078, 0.037, 5.07], [5.641, 10.504, 2.246], [1.955, 7.31, 4.046], [6.909, 0.305, 8.525], [2.571, 2.728, 5.047], [8.582, 3.404, 4.465], [7.895, 10.253, 5.36]], "Ta": [[3.885, 6.539, 3.607], [8.14, 10.001, 9.258], [5.27, 5.434, 6.272], [8.674, 1.106, 0.767], [10.467, 0.907, 8.207], [2.108, 2.971, 6.915], [0.162, 8.744, 8.549], [4.996, 5.13, 0.308], [3.365, 2.503, 10.38], [10.744, 3.683, 10.861]]}}, "structure_relaxed_by_dft": {"cubic_cell_side_angstrom": 11.062, "positions_angstrom": {"Hf": [[8.544, 7.535, 2.86], [9.308, 10.863, 4.023], [4.867, 7.965, 9.204], [6.339, 10.636, 6.667], [1.047, 9.13, 3.937], [4.554, 2.004, 5.444], [0.55, 6.01, 2.845], [6.344, 2.25, 9.23], [2.946, 3.029, 2.926], [10.158, 2.728, 3.201], [2.861, 10.139, 7.211], [1.56, 5.814, 10.644], [9.196, 5.115, 8.552], [7.836, 6.194, 0.035], [2.536, 8.562, 0.209], [8.957, 8.594, 6.263], [4.093, 10.299, 3.452], [6.297, 9.201, 0.992], [1.421, 0.395, 1.62], [1.533, 6.546, 6.062], [9.269, 5.283, 4.877], [8.027, 2.98, 6.387], [10.145, 9.325, 0.984]], "O": [[9.148, 7.528, 0.777], [7.173, 1.985, 10.953], [0.019, 10.502, 2.86], [8.019, 10.298, 0.301], [9.098, 0.582, 9.615], [3.448, 6.351, 10.204], [8.19, 6.621, 9.166], [3.246, 1.046, 6.874], [1.475, 4.753, 6.875], [4.788, 9.533, 7.367], [4.629, 1.26, 9.659], [5.045, 3.762, 9.853], [2.42, 9.598, 2.32], [0.971, 9.753, 0.336], [3.055, 0.914, 2.836], [1.0, 7.626, 9.84], [8.679, 9.518, 2.589], [10.99, 4.321, 3.984], [1.82, 6.98, 1.235], [0.975, 2.317, 2.315], [10.188, 7.473, 7.535], [0.137, 5.12, 1.063], [3.449, 6.176, 5.62], [9.591, 4.424, 6.692], [1.595, 8.27, 7.13], [9.279, 5.706, 2.854], [4.511, 8.686, 0.323], [7.051, 4.854, 6.166], [10.718, 2.338, 9.489], [5.478, 5.86, 4.384], [7.764, 3.505, 8.385], [9.838, 9.08, 9.948], [6.326, 1.787, 6.56], [8.971, 4.55, 10.522], [0.001, 5.132, 9.396], [3.834, 3.447, 1.001], [3.134, 9.043, 9.233], [9.114, 1.406, 6.986], [0.573, 1.942, 7.066], [10.91, 6.541, 5.014], [4.381, 6.036, 1.827], [9.633, 2.814, 1.133], [0.952, 10.564, 8.257], [8.454, 1.12, 2.627], [10.422, 9.428, 5.127], [7.442, 9.015, 7.568], [6.533, 9.019, 9.931], [4.395, 3.756, 6.637], [2.493, 9.92, 5.162], [6.673, 4.741, 0.939], [2.678, 2.968, 8.651], [10.376, 1.345, 4.527], [5.918, 6.532, 10.407], [10.784, 7.956, 2.648], [6.871, 7.466, 1.786], [2.429, 5.008, 3.185], [1.656, 3.754, 10.78], [2.339, 1.089, 11.057], [8.32, 7.215, 4.921], [4.773, 2.871, 3.729], [9.691, 10.035, 7.747], [10.387, 0.393, 0.749], [5.181, 6.662, 7.667], [4.422, 8.294, 3.57], [5.095, 0.044, 5.057], [5.602, 10.513, 2.218], [1.952, 7.295, 4.036], [6.905, 0.278, 8.523], [2.554, 2.716, 5.008], [8.552, 3.393, 4.45], [7.883, 10.218, 5.362]], "Ta": [[3.88, 6.517, 3.591], [8.124, 9.948, 9.241], [5.239, 5.419, 6.271], [8.631, 1.133, 0.747], [10.44, 0.897, 8.174], [2.086, 2.968, 6.871], [0.174, 8.72, 8.542], [5.001, 5.093, 0.299], [3.361, 2.477, 10.338], [10.737, 3.675, 10.824]]}}, "run_times": ["melt and quench on the learned potential PET-MAD-S 1.6, 6 runs (101 to 104 atoms): 3,814 to 5,096 s each on 4 vCPUs (Intel Xeon).", "r²SCAN+rVV10 relaxation in VASP, 6 runs (101 to 104 atoms): 381 to 1,982 s each on 16 vCPUs (AMD EPYC, Intel Xeon).", "r²SCAN response to a field in VASP, 4 runs (101 to 104 atoms): 1,697 to 2,745 s each on 16 vCPUs (AMD EPYC, Intel Xeon).", "r²SCAN+rVV10 force constants in VASP, 4 runs (101 to 104 atoms): 551 to 959 s each on 16 vCPUs (AMD EPYC, Intel Xeon).", "r²SCAN+rVV10 elastic constants in VASP, 5 runs (101 to 104 atoms): 888 to 1,680 s each on 16 vCPUs (AMD EPYC, Intel Xeon).", "HSE06 levels in VASP, 4 runs (101 to 104 atoms): 226 to 533 s each on 16 vCPUs (AMD EPYC, Intel Xeon).", "r²SCAN optical spectrum in VASP, 4 runs (101 to 104 atoms): 564 to 952 s each on 16 vCPUs (AMD EPYC, Intel Xeon).", "r²SCAN+rVV10 elastic constants in VASP, with no result: 969 s on 16 vCPUs (Intel Xeon)."]}